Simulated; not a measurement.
{"formula": "CsFePuSe3", "space_group": "Cmcm", "property": "band gap", "method": {"name": "HSE06, without phonons or spin–orbit coupling", "program": "dft", "known_error": "We have no test on such magnets, and in our tests on four magnetic dioxides of actinides HSE06 missed the measured gap by 0.3 eV on average."}, "notes": ["Whether the gap is direct is judged in the zone of the magnetic cell, which is twice as large as the crystal's primitive cell and folds its bands.", "HSE06 can open a false gap in a magnetic chalcogenide, pnictide or intermetallic compound of V, Cr, Fe, Co or Ni that is really a metal, or make a real gap far too wide: in one of our tests three times the measured one.", "HSE06 with spin–orbit coupling isn't set up here for magnets.", "Spin–orbit coupling, which is left out, splits a partly filled f shell, and may change this gap markedly.", "The remaining notes are on the crystal's structure and ground state.", "A partly filled 5f shell has several states in r²SCAN, and a calculation can end in one that is up to 0.1 eV per atom above the lowest, with another gap and another ranking of the magnetic orders.", "r²SCAN puts the filled 5f levels of plutonium too high and the empty ones too low, which can close a gap.", "r²SCAN+rVV10 can give a metal moments that are too large, or that the real one lacks, and can choose the wrong order.", "r²SCAN puts the magnetic metals Cr, Fe and Co too low in energy beside many of their compounds, so this crystal's energy above the hull may be too high."], "caution": "The crystal's structure or ground state is in some doubt; see the notes after the results.", "values": {"band_gap_eV": 0.67, "gap_type": "direct", "least_direct_gap_eV": 0.67, "band_gap_with_spin_orbit_eV": null}, "structure": {"cell": {"a": 4.202, "b": 15.838, "c": 10.899}, "sites": [["Cs", "4c", 0, 0.2587, 0.25], ["Fe", "4c", 0, 0.5312, 0.25], ["Pu", "4a", 0, 0, 0], ["Se", "4c", 0, 0.9434, 0.25], ["Se", "8f", 0, 0.3822, 0.5657]], "relaxed_in": "r²SCAN+rVV10", "starting_structure": "a calculated one from the Alexandria database"}, "ground_state": {"method": "r²SCAN+rVV10", "program": "dft", "energy_above_hull_meV_per_atom": 22, "band_gap_eV": 0.0, "band_gap_with_spin_orbit_eV": 0.0, "magnetic_order": "antiferromagnetic", "kind_of_order_is_decided_in_this_method": false}, "notes_on_the_results": {"notes": ["The structure was relaxed as a metal's, since r²SCAN+rVV10 leaves it no gap.", "The remaining notes are on the crystal's structure and ground state.", "The ground state's moments on plutonium are the spins alone, without the orbital moments that spin–orbit coupling brings. The real moments on plutonium, and their order, may be quite different, or they may vanish.", "The magnetic order is undecided, since the lowest states are too close to rank with confidence.", "The ground state's bands, in r²SCAN+rVV10, touch or overlap only slightly, and that functional can close a real gap.", "Spin–orbit coupling takes the ground state's density of states at the Fermi level from 0.16 to 0.34 per eV per atom."]}, "run_times": {"this_property": ["HSE06 single point with band energies, 3 runs (24 atoms, 12 k-points, spin-polarised): from 33 min to 54 min (both of those: bands at 8 k-points) on 32 vCPUs (Intel Xeon), summing to 2.2 h.", "PBEsol+U single point, 2 runs (24 atoms, 6 k-points, spin-polarised): 1.8 to 10 min each on 4 vCPUs (Intel Xeon).", "PBEsol+U search for the lowest filling of the orbitals (24 atoms, 6 k-points, spin-polarised, light settings): 8.6 min on 16 vCPUs (Intel Xeon).", "Together these used 72 vCPU-hours."]}}